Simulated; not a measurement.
{"formula": "Ti4O5", "space_group": "I4/m", "property": "vacancy", "of": {"defect": "O vacancy", "site": ["O", "8h", 0.187, 0.59, 0], "charge": 0}, "method": {"name": "r²SCAN+U (U = 1.4 eV on Ti) supercell, relaxed in a fixed cell", "program": "dft", "known_error": ""}, "notes": ["It is in an antiferromagnetic supercell of 90 atoms that repeats every 10.5 Å.", "With a U, the energy of elemental O has a shift that is fitted to measured formation enthalpies.", "In the compound the chemical potential of O is at most its element's, and wherever it is lower, the vacancy costs less by as much.", "Only the neutral defect was calculated, though in a crystal with a gap a charged one may cost less.", "An element's sites are numbered in the order in which the structure lists them.", "The remaining notes are on the crystal's structure and ground state.", "r²SCAN+U can choose the wrong magnetic order, or give one to a crystal that really has none.", "A U can give moments to a compound with one d electron that really has none, as it does the metal SrVO₃, and VO₂, whose ions really pair."], "caution": "The crystal's structure or ground state is in some doubt; see the notes after the results.", "values": {"formation_energy_with_its_atom_put_in_its_element_eV": 6.24, "element_as": "O₂'s fitted energy", "change_of_net_moment_muB": 0.0}, "structure": {"cell": {"a": 6.704, "c": 4.228}, "sites": [["Ti", "8h", 0.1054, 0.2852, 0], ["O", "2a", 0, 0, 0], ["O", "8h", 0.187, 0.59, 0]], "relaxed_in": "r²SCAN+U (U = 1.4 eV on Ti)", "starting_structure": "a calculated one from the Materials Project"}, "ground_state": {"method": "r²SCAN+U", "program": "dft", "energy_above_hull_meV_per_atom": 10, "magnetic_order": "antiferromagnetic"}, "notes_on_the_results": {"notes": ["Of the sites that DFT relaxed, the cheapest is O2.", "Relaxing moves the nearest atoms: 5 Ti by 0.01 to 0.14 Å inwards.", "The crystal's gap in r²SCAN+U is 0.57 eV, and the vacancy leaves no level deep in it, and no free electrons or holes. Its filled levels lie in the valence band or near it, so any electrons that it frees lie that low, which doesn't rule out a deep donor.", "Taken as a simple anion's, the vacancy frees two electrons. A U can hold them on single atoms, so relaxations were started with them on chosen atoms, and with none chosen. In the lowest, they go partly to 1 Ti at 2.1 Å from the empty site. The moment within that atom's sphere is 0.6 μB, against 0.8 in the crystal. Every start ended in that state. Other placements may be lower.", "A learned potential (PET-OMat) gave DFT its first guesses, and found no other low minimum by pushing the atoms around this vacancy. Also relaxed: another O2, 0.02 eV higher (its largest move is Ti's 0.14 Å); O1, 0.81 eV higher (its largest move is Ti's 0.16 Å).", "The remaining notes are on the crystal's structure and ground state.", "The lowest calculated mixture of competing phases rests on the fitted energy of Ti, with which that metal's compounds are usually off by 0.1 eV for each of its atoms, and seldom by over 0.3. Alloys and other metal-rich compounds of Ti are left out in r²SCAN+U, and one of them might lower the mixture.", "In its magnetic order, a distortion strains the crystal by up to 1.7% and shifts atoms by up to 0.03 Å, which is averaged out in the structure that is given."]}, "run_times": {"this_property": ["The learned potential PET-OMat, relaxations of a supercell with a vacancy (89 atoms, 3 defect positions): 51 s on 16 vCPUs (AMD EPYC).", "r²SCAN+U relaxation in a fixed cell, 10 runs (12 k-points, spin-polarised): from 2.7 min (90 atoms, 5 steps) to 8.0 min (89 atoms, 9 steps) on 16 vCPUs (AMD EPYC), summing to 51 min.", "r²SCAN+U single point (9 atoms, 120 k-points, spin-polarised): 20 s on 4 vCPUs (AMD EPYC).", "r²SCAN+U single point, 5 runs (spin-polarised): from 30 s (9 atoms, 480 k-points) to 7.1 min (89 atoms, 48 k-points) on 16 vCPUs (AMD EPYC), summing to 26 min.", "Together these used 21 vCPU-hours.", "Its runs, timed or not, include those on the perfect crystal, but not any shared ones behind its element's energy."]}}